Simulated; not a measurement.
{"formula": "K3AuO", "space_group": "Pm-3m", "property": "Bader charges", "method": {"name": "r²SCAN+rVV10, with Bader's analysis of the density", "program": "our DFT code", "known_error": "In our tests on over 100 crystals, our DFT code's and VASP's mean charges of an element differed by 0.01 e in the median, and by about 0.3 e at most, in perchlorates, where our DFT code's match a calculation with all the electrons."}, "notes": ["A Bader charge is not an oxidation state: in a salt it's usually smaller, and in an alloy it also counts how the atoms share the space.", "Our own script averages the atoms' charges, and gives any maximum of the density on a bond between two like atoms of a non-metal or metalloid to those atoms.", "The values leave out spin–orbit coupling."], "caution": "The crystal's structure or ground state is in some doubt; see the notes after the results.", "structure": {"cell": {"a": 5.177}, "sites": [["K", "3c", 0, 0.5, 0.5], ["Au", "1a", 0, 0, 0], ["O", "1b", 0.5, 0.5, 0.5]], "relaxed_in": "r²SCAN+rVV10", "starting_structure": "a measured one from the Crystallography Open Database"}, "values": {"mean_charges_e": {"K": 0.77, "Au": -0.84, "O": -1.48}, "mean_basin_volumes_Å3": {"K": 22.1, "Au": 51.8, "O": 20.7}}, "ground_state": {"method": "r²SCAN+rVV10", "program": "our DFT code", "energy_above_hull_meV_per_atom": 31, "magnetic_order": "none"}, "notes_on_the_results": {"notes": ["The remaining notes are on the crystal's structure and ground state.", "Learned potentials relaxed some other structures of this formula and put them higher, and DFT didn't calculate them, so one may still be lower.", "In our tests on compounds of Rh, Ir, Pd, Pt or Au with oxygen or a halogen, so narrow a gap in r²SCAN+rVV10 was typically 45 to 65% narrower than HSE06's, which may itself be too wide."]}, "run_times": {"this_property": ["Our DFT code, r²SCAN+rVV10 single point with Bader charges (5 atoms, 7×7×7 k-mesh): 8 s on 4 vCPUs (AMD EPYC)."]}}